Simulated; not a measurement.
{"formula": "Hf4Cu2In5", "space_group": "P2/m", "property": "relaxed structure and formation energy", "method": {"name": "r²SCAN", "program": "dft", "known_error": "On alloys and other crystals with few anions or none in our tests, it missed measured formation enthalpies by 0.05 eV per atom and volumes by 1.5% on average. Its competing phases and elements may have used any of our builds. Put on one zero, their energies agreed within 0.13 meV per atom in nine of ten, but about one magnetic run in fifty ended in another state."}, "notes": ["The values with spin–orbit coupling rest on a further run, with no atom moved and the spins started along c. All the others leave it out.", "The hull is built from a list of measured and predicted phases of these elements, in the same method. Most of those were relaxed by a learned potential and then loosely by DFT, which in a few left the potential's cell as it was.", "In our tests the cohesive energies of 22 transition metals missed by 0.4 eV per atom on average, and a compound carries its elements' errors in proportion.", "The states at the Fermi level are averaged over about 0.1 eV.", "A label such as Hf1 counts that element's sites, in the structure's order.", "The formation energy is relative to hcp Hf, fcc Cu and tetragonal In.", "Our list of phases has no other structure of this formula, so none was compared."], "caution": "Some of these results are doubtful; see the notes after them.", "structure": {"cell": {"a": 7.48, "b": 3.211, "c": 9.216, "beta": 94.11}, "sites": [["Hf", "2m", 0.2806, 0, 0.5616], ["Hf", "2m", 0.3154, 0, 0.1436], ["Cu", "2n", 0.4304, 0.5, 0.3698], ["In", "1b", 0, 0.5, 0], ["In", "2n", 0.0441, 0.5, 0.3283], ["In", "2n", 0.3381, 0.5, 0.8534]], "relaxed_in": "r²SCAN", "before_relaxation": {"source": "a calculated one from the Alexandria database", "space_group": "P2/m", "cell": {"a": 7.588, "b": 3.188, "c": 9.359, "beta": 94.39}, "sites": [["Hf", "2m", 0.279, 0, 0.562], ["Hf", "2m", 0.3147, 0, 0.1439], ["Cu", "2n", 0.4304, 0.5, 0.3701], ["In", "1b", 0, 0.5, 0], ["In", "2n", 0.0438, 0.5, 0.3278], ["In", "2n", 0.3377, 0.5, 0.854]]}}, "values": {"formation_energy_eV_per_atom": -0.232, "energy_above_hull_meV_per_atom": 35, "cohesive_energy_eV_per_atom": 4.34, "band_gap_eV": 0.0, "states_at_fermi_level_per_eV_per_atom": 0.55, "unenhanced_sommerfeld_coefficient_mJ_per_K2_per_mol_of_atoms": 1.28, "density_g_per_cm3": 10.64, "volume_Å3_per_atom": 20.07, "magnetic_order": "ferromagnetic", "kind_of_order_is_decided_in_this_method": false, "net_moment_μB_per_formula_unit": 0.8, "formation_energy_with_spin_orbit_eV_per_atom": -0.235, "band_gap_with_spin_orbit_eV": 0.0, "states_at_fermi_level_with_spin_orbit_per_eV_per_atom": 0.55, "dimensions_of_bonding": 3, "is_polar": false, "nearest_neighbours_Å": {"Cu–Cu": 2.55, "Hf–Cu": 2.69, "Cu–In": 2.78, "In–In": 2.95}, "neighbours": {"Hf1": "4 Cu (2 at 2.69 and 2 at 2.73 Å), 6 In (2 at 3.13 and 4 at 3.14 Å) and 2 Hf at 3.21 Å", "Hf2": "2 Cu at 2.72 Å (72° apart), 8 In at 3.05 to 3.18 Å and 2 Hf at 3.21 Å", "Cu": "3 Cu (1 at 2.55 and 2 at 3.21 Å), 6 Hf (2 at 2.69, 2 at 2.72 and 2 at 2.73 Å) and 2 In at 2.78 and 2.89 Å", "In1": "6 In (2 at 2.95, 2 at 3.02 and 2 at 3.21 Å) and 4 Hf at 3.07 Å", "In2": "1 Cu at 2.89 Å, 5 In (1 at 3.02, 3 at 3.21 and 1 at 3.28 Å) and 6 Hf (2 at 3.13, 2 at 3.14 and 2 at 3.18 Å)", "In3": "1 Cu at 2.78 Å, 5 In (1 at 2.95, 3 at 3.21 and 1 at 3.50 Å) and 6 Hf (2 at 3.05, 2 at 3.13 and 2 at 3.14 Å)"}, "lowest_mixture_of_other_formulas": [{"formula": "Hf2Cu2In", "space_group": "P4_2/mnm", "share_of_atoms": 0.455, "formation_energy_eV_per_atom": -0.283, "structure_is_from": "the Materials Project"}, {"formula": "Hf2In5", "space_group": "P4/mbm", "share_of_atoms": 0.424, "formation_energy_eV_per_atom": -0.251, "structure_is_from": "the Materials Project"}, {"formula": "HfIn", "space_group": "P4/mmm", "share_of_atoms": 0.121, "formation_energy_eV_per_atom": -0.257, "structure_is_by_analogy": true}], "energy_above_that_mixture_meV_per_atom": 35}, "notes_on_the_results": {"notes": ["DFT reaches this structure both by itself and after a learned potential has taken the relaxation's first steps. No distortion of lower symmetry was looked for, except any that an order of spins or orbitals brings, so the crystal may be unstable against one.", "The magnetic order is undecided, since a rougher run with opposed spins, which are slight within the atomic spheres, ended near or below parallel spins and wasn't followed up. DFT often gives a metal weak moments that the real one lacks, so this one's may not be real."]}, "run_times": {"relaxation_and_ground_state": ["The learned potential PET-MAD, first guess at the structure, which DFT may not use (11 atoms): 10 s on 4 vCPUs (AMD EPYC).", "r²SCAN single point, 6 runs (11 atoms): from 9 s (144 k-points, light settings) to 28 s (48 k-points, spin-polarised) on 4 vCPUs, summing to 1.9 min.", "r²SCAN single point, 34 runs: from 8 s (11 atoms, 200 k-points, spin-polarised, light settings) to 64 s (22 atoms, 72 k-points, spin-polarised, light settings) on 16 vCPUs, summing to 16 min.", "r²SCAN relaxation, 6 runs (11 atoms): from 12 s (180 k-points, 5 steps) to 45 s (180 k-points, spin-polarised, 4 steps) on 16 vCPUs, summing to 2.7 min.", "r²SCAN single point with band energies (11 atoms, 400 k-points, bands at 289 k-points, spin-polarised): 37 s on 16 vCPUs (AMD EPYC).", "r²SCAN single point with density of states (11 atoms, 108 k-points, 864-point k-mesh for the density of states, spin-polarised): 24 s on 16 vCPUs (AMD EPYC).", "r²SCAN+SOC single point with density of states (11 atoms, 108 k-points, 864-point k-mesh for the density of states): 2.0 min on 16 vCPUs (AMD EPYC).", "Together these used 5.8 vCPU-hours."]}}